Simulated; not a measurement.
{"formula": "Na2NpTi2S6", "space_group": "C2/m", "property": "band gap", "method": {"name": "HSE06, without phonons or spin–orbit coupling", "program": "dft", "known_error": "We have no test on such magnets, and in our tests on four magnetic dioxides of actinides HSE06 missed the measured gap by 0.3 eV on average."}, "notes": ["The least direct gap is taken within one spin.", "HSE06 can hold up moments and open a false gap in a compound that is really a metal, as many with one d electron or a mixed valence are.", "HSE06 with spin–orbit coupling isn't set up here for magnets.", "Spin–orbit coupling, which is left out, splits a partly filled f shell, and may change this gap markedly.", "Coordinates of k are in the reciprocal axes of the conventional cell.", "The remaining notes are on the crystal's structure and ground state.", "A partly filled 5f shell has several states in r²SCAN, and a calculation can end in one that is up to 0.1 eV per atom above the lowest, with another gap and another ranking of the magnetic orders.", "The ground state's moments on neptunium are the spins alone, without the orbital moments that spin–orbit coupling brings. The real moments on neptunium, and their order, may be quite different, or they may vanish.", "r²SCAN puts the filled 5f levels of neptunium too high and the empty ones too low, which can close a gap, and then makes its magnetic order unreliable.", "r²SCAN can give a metal moments that are too large, or that the real one lacks, and can choose the wrong order."], "caution": "Some of these results are doubtful; see the notes after them.", "values": {"band_gap_eV": 1.34, "gap_type": "indirect", "valence_top_at": "zone-boundary point k = (0, 0, 0.5)", "conduction_bottom_at": "zone-boundary point k = (0, 1, 0.5)", "least_direct_gap_eV": 1.47, "least_direct_gap_at": "zone-boundary point k = (0, 1, 0.5)", "band_gap_with_spin_orbit_eV": null}, "structure": {"cell": {"a": 6.326, "b": 11.234, "c": 7.051, "beta": 108.03}, "sites": [["Na", "4g", 0, 0.1604, 0], ["Np", "2c", 0, 0, 0.5], ["Ti", "4h", 0, 0.3285, 0.5], ["S", "4i", 0.2897, 0, 0.2903], ["S", "8j", 0.2461, 0.1784, 0.7141]], "relaxed_in": "r²SCAN", "starting_structure": "a calculated one from the Alexandria database"}, "ground_state": {"method": "r²SCAN", "program": "dft", "energy_above_hull_meV_per_atom": 49, "band_gap_eV": 0.0, "band_gap_with_spin_orbit_eV": 0.0, "magnetic_order": "ferromagnetic", "kind_of_order_is_decided_in_this_method": false}, "notes_on_the_results": {"notes": ["Both edges belong to the majority spin.", "HSE06's state is the lower of two that were found with the d or f orbitals filled differently, by 13 meV per atom.", "The structure was relaxed as a metal's, since r²SCAN leaves it no gap.", "The remaining notes are on the crystal's structure and ground state.", "The magnetic order is undecided, since the lowest states are too close to rank with confidence.", "The ground state's bands, in r²SCAN, touch or overlap only slightly, and that functional can close a real gap.", "Spin–orbit coupling takes the ground state's density of states at the Fermi level from 0.12 to 0.16 per eV per atom."]}, "run_times": {"this_property": ["HSE06 single point with band energies, 2 runs (11 atoms, 80 k-points, bands at 6 k-points, spin-polarised): 18 to 37 min each on 16 vCPUs (Intel Xeon).", "PBEsol+U single point, 2 runs (11 atoms, 18 k-points, spin-polarised): 19 s to 2.0 min each on 4 vCPUs (Intel Xeon).", "PBEsol+U search for the lowest filling of the orbitals (11 atoms, 18 k-points, spin-polarised, light settings): 4.0 min on 4 vCPUs (Intel Xeon).", "Together these used 15 vCPU-hours."]}}